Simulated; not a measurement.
{"fragment": "cyclo[CCHCHCHCHCH]", "formula": "C6H5", "face": "RuAl(110)", "about": "Part of a network of reactions for the thermal atomic layer deposition of RuAl on itself. The slab was cut from the crystal at rev-vdW-DF2's lattice (a = 2.993 Å), and is 6.3 Å thick, with its lowest 50% of atoms held and Al and Ru outermost. In rev-vdW-DF2 its surface energy is 42% above that of the lowest face that was tried, (100), at chemical potentials midway between those of the film's equilibria with its two neighbouring solids. In rev-vdW-DF2's tests of this slab with Cl, CO and an adatom, a finer k-mesh than the energies' moved an energy of adsorption by up to 0.007 eV (0.4%), a wider cell (where the site was the same) by 0.01 eV (0.6%), and more held layers by 0.05 eV (2.7%), where the percentages are of those energies' mean size. The clean slab has no moment in rev-vdW-DF2, but r²SCAN+rVV10 has a magnetic state that is 1 meV an atom lower, which isn't used.", "method": "Plane-wave PAW DFT. rev-vdW-DF2 made the structures and vibrations, from starts that learned potentials proposed, and r²SCAN+rVV10, optB88-vdW and RPBE are single points on those structures. optB88-vdW is close kin to rev-vdW-DF2, so their agreement shows little, and RPBE has no dispersion, so it binds large fragments too weakly. A star marks what is adsorbed. Each fragment is alone in its cell on a clean face, where a film that grows is crowded and rough. Energies are electronic, with no zero-point energy unless they say so. The slab is Al32Ru32, with its lowest 32 atoms held, in a cell of 1.01 nm² by 22.5 Å, with a dipole correction. Its k-mesh is 2×2 shifted for structures and 3×3 for energies, which are extrapolated from a Gaussian smearing of 0.2 eV. Each energy had a search for lower electronic states. rev-vdW-DF2's also tested for a magnet, and the other methods have spin only where it found one. Free molecules and solids were relaxed in rev-vdW-DF2 too, in cells and meshes of their own, and each method has one cutoff for them and the slab. Atoms count as bonded within 1.22 times the sum of their covalent radii plus 0.1 Å, and hollows of different stacking aren't told apart. Wavenumbers are with the slab held still, so by the reduced mass the stretch of a bond to one of its atoms is too low, by up to about half where that atom is much the lighter.", "search": "The learned potential PET-MAD relaxed 112 starts, which were made by docking it at random sites. It then tried 96 changes to the lowest. Another learned potential relaxed 144 more starts. DFT relaxed 5 of the proposed structures.", "known_errors": ["Against 9 binding energies of H, O and small molecules on Ru, Rh and Ir, derived from measurements, the mean absolute error was 0.33 eV (29% of the mean size) in rev-vdW-DF2, 0.49 (43%) in r²SCAN+rVV10, 0.33 (29%) in optB88-vdW and 0.29 (25%) in RPBE. In rev-vdW-DF2, all of them were too strong. RPBE's error is mostly that of NH₃ and two alkanes, which it binds too weakly or not at all. In rev-vdW-DF2, 7 differences between them of over 0.2 eV (0.61 on average) were 25% off, and 100% had the right sign. So rev-vdW-DF2 missed our pass mark (0.2 eV and 25%, with differences under 50% off and 85% right in sign). Trends between faces are barely tested. No measured case had a halogen, a precursor or a large ligand, or was on Mo or a compound.", "A random 75 early fragments were searched again, about three times as hard and from another seed. In rev-vdW-DF2 that found a state over 0.1 eV lower (3% of a mean formation energy) in 6 of them, by at most 0.8 eV. The larger ones among them had had about 50 to 65 starts on PET-MAD, where later ones have 112."], "first_starts_that_became_something_else_on_PET-MAD": {"cyclo[CCCHCHCHCH]* + H*": 1}, "formation_energy_eV": {"reaction": "6 CH4(g) → cyclo[CCHCHCHCHCH]* + 9.5 H2(g)", "rev-vdW-DF2": 5.53, "r²SCAN+rVV10": 6.21, "optB88-vdW": 5.71, "RPBE": 7.73, "range": "2.20 eV, 35% of their mean size (0.68 eV without RPBE)", "signs": "agree"}, "in_rev-vdW-DF2": {"bonded": "C to 1 Al and 1 Ru (×3); H to 1 Ru; C to 1 Ru (×3)", "bonds_to_the_slab_Å": {"C1–Ru(s)": [2.11], "C1–Al(s)": [2.14], "C2–Al(s)": [2.17], "C2–Ru(s)": [2.42], "H3–Ru(s)": [1.98], "C4–Ru(s)": [2.39], "C6–Ru(s)": [2.23], "C8–Ru(s)": [2.19], "C10–Ru(s)": [2.32], "C10–Al(s)": [2.52]}, "own_bonds_Å": {"C1–C2": 1.43, "C2–H3": 1.14, "C2–C4": 1.48, "C4–C6": 1.43, "C6–C8": 1.46, "C1–C10": 1.49, "C8–C10": 1.44}, "bader_charge_e": -1.15, "bader_charges_e": {"C1": -0.41, "C2": -0.34, "C4": -0.17, "C6": -0.1, "C8": -0.1, "C10": -0.22}, "work_function_eV": {"clean": 4.91, "with_it": 4.39}, "d_band_centre_of_the_bonded_atoms_when_clean_eV": -0.83, "largest_move_of_a_slab_atom_Å": 0.28, "wavenumbers_cm-1": "146 191 214 261 312 368 458 482 547 565 630 753 778 794 824 850 883 912 960 969 1052 1107 1122 1266 1289 1318 1369 1393 2483 2991 3034 3041 3054", "poses_and_their_eV_above_it_on_the_structures_mesh": [["C to 1 Al and 1 Ru (×3); H to 1 Ru; C to 1 Ru (×3)", 0.0], ["C to 1 Al and 1 Ru (×4); C to 1 Ru (×2)", 0.01], ["C to 1 Al and 1 Ru (×2); C to 1 Ru (×4)", 0.41]], "structure_Å": "C1 0.00 0.00 1.56; C2 -0.81 -1.18 1.71; H3 -1.92 -1.04 1.91; C4 -0.24 -2.50 2.03; H5 -0.90 -3.23 2.51; C6 1.18 -2.64 2.22; H7 1.54 -3.49 2.79; C8 2.02 -1.44 2.19; H9 2.94 -1.48 2.77; C10 1.44 -0.16 1.90; H11 1.93 0.72 2.33; Al(s) 0.05 -1.09 -0.28; Ru(s) -0.69 1.39 0.13; Ru(s) -2.53 -1.07 0.02; Ru(s) 0.91 -3.49 0.18; Ru(s) 2.64 -1.05 0.12; Al(s) 1.88 1.39 -0.05"}, "run_times": ["a search for a fragment's poses with the learned potential PET-MAD (75 atoms): 474 s on 16 vCPUs (Intel Xeon).", "relaxations with a learned potential, and not DFT (75 atoms): 16 s on one shared H100.", "rev-vdW-DF2 relaxation of a slab, 6 runs (64 to 75 atoms): 22 to 114 s each on 16 vCPUs (AMD EPYC).", "rev-vdW-DF2 single point on a slab, with a search for lower electronic states, 4 runs (64 to 75 atoms): 40 to 566 s each on 16 vCPUs (AMD EPYC, Intel Xeon).", "r²SCAN+rVV10 single point on a slab, with a search for lower electronic states, 2 runs (64 to 75 atoms): 60 to 167 s each on 16 vCPUs (AMD EPYC, Intel Xeon).", "optB88-vdW single point on a slab, with a search for lower electronic states, 2 runs (64 to 75 atoms): 55 to 61 s each on 16 vCPUs (AMD EPYC, Intel Xeon).", "RPBE single point on a slab, with a search for lower electronic states, 2 runs (64 to 75 atoms): 22 to 54 s each on 16 vCPUs (AMD EPYC, Intel Xeon).", "rev-vdW-DF2 force constants of an adsorbate by finite differences in the DFT code, 2 runs (75 atoms): 335 to 586 s each on 16 vCPUs (AMD EPYC, Intel Xeon)."]}